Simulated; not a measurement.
{"formula": "AgCd2InS4", "space_group": "Cm", "property": "refractive index and optical absorption", "method": {"name": "r²SCAN+rVV10 by independent particles, moved to HSE06's gap, without excitons, local fields, phonons or spin–orbit coupling", "program": "dft", "known_error": "In our tests on 54 crystals with direct gaps over 1.2 eV, it missed the refractive index measured below the gap by 3% on average, while Abbe numbers were about a quarter too high, and absorption near the edge was often only half the measured."}, "notes": ["The onsets share the error of HSE06's gap. In our tests on 80 compounds of Cu or Ag, HSE06 missed the measured gap by 0.35 eV on average, and was usually too narrow.", "The remaining notes are on the crystal's structure and ground state.", "r²SCAN+rVV10 puts Cu's and Ag's filled d levels too high, so such a compound's gap is typically 0.6 to 1.1 eV too narrow, and can close."], "caution": "Some of these results are doubtful; see the notes after them.", "values": {"refractive_index_at_long_wavelengths": 2.4, "electronic_permittivity": 5.77, "refractive_index_at_589_nm": 2.5, "refractive_index_at_589_nm_by_polarisation": {"along b": 2.41, "nearly perpendicular to the bc plane": 2.49, "at 7° from c": 2.61}, "birefringence_at_long_wavelengths": 0.021, "birefringence_at_589_nm": 0.2, "abbe_number": null, "onset_of_direct_absorption_at_1_per_μm_eV": 1.38, "onset_above_band_gap_eV": 0.12, "onset_of_direct_absorption_at_10_per_μm_eV": 3.72, "direct_absorption_at_589_nm_per_μm": 4.9, "efficiency_of_an_ideal_solar_cell_0.5_μm_thick_by_direct_absorption_percent": 29.1}, "structure": {"cell": {"a": 15.053, "b": 4.11, "c": 7.151, "beta": 116.96}, "sites": [["Ag", "2a", 0, 0, 0], ["Cd", "2a", 0.2413, 0, 0.5728], ["Cd", "2a", 0.7507, 0, 0.0965], ["In", "2a", 0.4919, 0, 0.5238], ["S", "2a", 0.1868, 0, 0.1893], ["S", "2a", 0.4279, 0, 0.7795], ["S", "2a", 0.6784, 0, 0.6935], ["S", "2a", 0.9433, 0, 0.2934]], "relaxed_in": "r²SCAN+rVV10", "starting_structure": "a calculated one from the Materials Project"}, "ground_state": {"method": "r²SCAN+rVV10", "program": "dft", "energy_above_hull_meV_per_atom": 27, "magnetic_order": "none"}, "notes_on_the_results": {"notes": ["Every transition is moved up by 0.69 eV, which makes the least direct gap 1.26 eV, as in HSE06. That is also its band gap.", "The transition across r²SCAN+rVV10's least direct gap, at Γ, is weak: its Kane energy 2|p|²/m is 0.96 eV, as a mean over polarisations. The first transition at that point whose mean Kane energy is 1 eV or more lies 0.22 eV higher.", "Some polarisation reaches 1 per μm at 1.27 eV, and at 1.72 eV all of them do, a spread of 0.45 eV. The first polarisation lies along b and the last at 12° from c, 90° apart.", "Up to 8 eV, the mean ε₂, smoothed, has a peak of 7.4 at 6.7 eV.", "Light of 589 nm lies above the direct gap, so the index there is the real part of a complex one, which we haven't tested and which can change fast with the wavelength. The mean index doesn't rise from 656 nm to 486, where it is 2.53 and 2.48, so it has no Abbe number.", "Sunlight (AM1.5G) offers 37.2 mA/cm² above the band gap of 1.26 eV, of which a film 500 nm thick on a mirror, with no reflection at its front, absorbs 32.9. With only the radiative loss of a perfect absorber with that gap, a film's efficiency would be 29.1%. That is as uncertain as the absorption near the edge.", "The shift exceeds the gap that it corrects, so the strength of the absorption near the edge is uncertain."]}, "run_times": {"this_property": ["HSE06 single point with band energies (8 atoms, 80 k-points, bands at 2 k-points): 28 s on 16 vCPUs (AMD EPYC).", "r²SCAN+rVV10 single point with independent-particle optics, 2 runs (8 atoms, 200 k-points): 44 s (1 k-point for the optics, 13 empty bands) and 7.7 min (37 empty bands) on 4 vCPUs (AMD EPYC).", "Together these used 41 vCPU-minutes."]}}